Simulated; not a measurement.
{"formula": "C24H16Cu2FeI4N8", "space_group": "P-1", "property": "spin–orbit splittings at the band edges", "method": {"name": "r²SCAN with spin–orbit coupling", "program": "dft", "known_error": "In our tests on 11 semiconductors with no atom heavier than tellurium, r²SCAN's split-off energies were typically 5% under the measured ones (in Carrier and Wei, arXiv:cond-mat/0403409), while its gaps are usually too narrow, and its spin splittings have had only one test against measurement (Sakano et al., arXiv:1205.3005)."}, "notes": ["The bands, and so the gap, were made self-consistent with spin–orbit coupling, with no atom moved.", "The crystal has an inversion, which with time reversal keeps every level twofold, so no band's spins are split.", "Coordinates of k are in the reciprocal axes of the conventional cell.", "The remaining notes are on the crystal's structure and ground state.", "r²SCAN+rVV10 puts Cu's and Ag's filled d levels too high, so such a compound's gap is typically 0.6 to 1.1 eV too narrow, and can close."], "caution": "The crystal's structure or ground state is in some doubt; see the notes after the results.", "structure": {"cell": {"a": 7.878, "b": 8.448, "c": 10.18, "alpha": 91.17, "beta": 91.51, "gamma": 92.11}, "sites": [["Cu", "2i", 0.487, 0.7226, 0.8223], ["Fe", "1a", 0, 0, 0], ["C", "2i", 0.0186, 0.5608, 0.1961], ["C", "2i", 0.0287, 0.6818, 0.1067], ["C", "2i", 0.0365, 0.4071, 0.6783], ["C", "2i", 0.0592, 0.1355, 0.7405], ["C", "2i", 0.0754, 0.2523, 0.6471], ["C", "2i", 0.2889, 0.8212, 0.8732], ["C", "2i", 0.2935, 0.1823, 0.1465], ["C", "2i", 0.4197, 0.7176, 0.3635], ["C", "2i", 0.4427, 0.3728, 0.8661], ["C", "2i", 0.4363, 0.5596, 0.3291], ["C", "2i", 0.4622, 0.2127, 0.8404], ["C", "2i", 0.4681, 0.8349, 0.2773], ["N", "2i", 0.0096, 0.1681, 0.8633], ["N", "2i", 0.1762, 0.8902, 0.916], ["N", "2i", 0.172, 0.1173, 0.1003], ["N", "2i", 0.4948, 0.486, 0.784], ["H", "2i", 0.0542, 0.4421, 0.1684], ["H", "2i", 0.0491, 0.5007, 0.6078], ["H", "2i", 0.0703, 0.661, 0.0079], ["H", "2i", 0.0881, 0.0139, 0.7191], ["H", "2i", 0.3826, 0.4125, 0.9549], ["H", "2i", 0.3937, 0.4663, 0.3931], ["H", "2i", 0.4204, 0.126, 0.9106], ["H", "2i", 0.4541, 0.9595, 0.3001], ["I", "2i", 0.1602, 0.199, 0.4583], ["I", "2i", 0.3315, 0.7688, 0.552]], "relaxed_in": "r²SCAN+rVV10", "starting_structure": "a measured one from the Crystallography Open Database"}, "values": {"r²SCAN_gap_without_the_coupling_eV": 1.85, "r²SCAN_gap_with_the_coupling_eV": 1.85, "valence_top_at": "zone-boundary point k = (0, 0.5, −0.5)", "conduction_bottom_at": "zone-boundary point k = (−0.5, 0.5, 0.5)", "valence_spin_splitting_meV": 0, "valence_spin_splitting_coefficient_α_eV_Å": 0, "conduction_spin_splitting_meV": 0, "conduction_spin_splitting_coefficient_α_eV_Å": 0}, "ground_state": {"method": "r²SCAN+rVV10", "program": "dft", "energy_above_hull_meV_per_atom": 332, "magnetic_order": "none"}, "notes_on_the_results": {"notes": ["Without the coupling, neither edge is a threefold level that lies clear of the other bands, so no split-off energy is given.", "The remaining notes are on the crystal's structure and ground state.", "Its volume ends 10% smaller and its cell's a ends 6% shorter than in the measured structure from which it began. The calculation leaves out thermal and zero-point expansion.", "An atom of Fe has a shortest bond of 1.91 Å, against 2.17 in the starting structure. So it may have ended in a lower spin state than the real crystal's, and then the structure, moments and gap aren't the real one's."]}, "run_times": {"this_property": ["r²SCAN single point, 2 runs (55 atoms): 10 s (18 k-points) and 31 s (60 k-points) on 16 vCPUs (AMD EPYC).", "r²SCAN single point with band energies, 2 runs (55 atoms, 18 k-points): 27 s (bands at 52 k-points) and 29 s (bands at 65 k-points) on 16 vCPUs (AMD EPYC).", "r²SCAN+SOC single point with band energies (55 atoms, 18 k-points, with a search for the band edges over many further k-points): 37 s on 16 vCPUs (AMD EPYC).", "Together these used 36 vCPU-minutes."]}}